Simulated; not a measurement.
{"subject": "A step of wet etching: the Si–Si bond of Si(OH)F₂–SiH₃, attacked in water by HO₂⁻, as an oxidant, with 3 further water molecules", "context": "The cluster is a free molecule that stands for one site of silicon, with no lattice to hold it. The etchant is met in the SC-1 clean. Clusters and etchants are crossed systematically, so this needn't be a workable etch, and one step's rate isn't a film's etch rate.", "cluster_smiles": "O[Si:1](F)(F)[SiH3:2]", "etchant_smiles": "[O-:3][OH:4]", "numbered_atoms": "1 is the centre, 2 leaves it, and 3 or an atom like it attacks, and parts from 4. Protons on N, O, S and halogens are free to move, so the names are of the starting forms.", "total_charge": -1, "method": {"search": "A learned potential (OrbMol-v2), with a correction for the solvent that we fitted to DFT, searched at random for the complexes, intermediates and saddles, with protons passing directly or by way of the other molecules. It kept only paths on which the named etchant breaks the named bond, though a water may bind the centre too, and which leave the cluster's other bonds whole. So an attack by another of the molecules, on another bond or on a capping group may be faster. Most of that search ran on a quicker network that we taught to copy the potential, which then refined the lowest. All structures are closed shells, so no path by way of radicals, or of the solid's own electrons and holes, was searched.", "structures_and_vibrations": "B3LYP-D4 in PySCF, in a C-PCM continuum of water with SMD's radii (but at least 2 Å for metals), then converged the lowest candidates, followed each saddle downhill to both its ends by relaxations in short steps, and gave the vibrations, by differences of its forces. Its basis is def2-SVP on H to F, and def2-TZVP on heavier atoms without the main groups' f functions, with diffuse functions on N, chalcogens and halogens. Every structure, vibration and energy here is from DFT or beyond. ", "energies": "Final energies are single points by PySCF, in the def2-TZVPD basis with density fitting, in SMD's continuum of water at 25 °C, with SMD18's radii for Br and I and at least 2 Å for each metal. Elements past Kr have def2's scalar-relativistic core potentials, and there is no other relativity, no spin–orbit coupling and no counterpoise correction. The second continuum is C-PCM, with 1.2 times the van der Waals radii (1.32 Å for H, and at least 2.4 Å for metals) and no surface tensions. The values in a vacuum are on the same structures. There most ions with two or more negative charges don't bind their last electrons, which only the basis holds in. CCSD(T) is a composite estimate of its basis limit in a vacuum, with ωB97M-V's solvation energy added: Hartree–Fock in quadruple zeta, MP2's correlation extrapolated from triple and quadruple zeta (both by PySCF), and Psi4's DLPNO-CCSD(T) less its local MP2 in triple zeta, with its normal cut-offs, but for a tight one on pairs and looser ones on triples. The bases are jun-cc-pV(n+d)Z for H, B to F and Al to Cl, cc-pwCVnZ for the d block, and aug-cc-pwCVnZ less its highest diffuse shell for the heavier p block, with core potentials from Cu on. The d block's outer cores and the heavier p block's d shells are correlated, and other cores are frozen. On 14 small reactions of ours, the local approximation was 0.014 eV (0.6% of their mean size) from canonical CCSD(T) on average, and at most 0.04 eV (3%), and bound every complex a little too weakly.", "charges_and_bond_orders": "Charges, Wiberg's bond orders (both in intrinsic atomic orbitals) and frontier levels are ωB97M-V's in SMD. Atoms are numbered by their lines in that point's own structure, and angles are in degrees.", "free_energies": "A free energy adds to each method's energy the zero-point and thermal terms of a rigid rotor and harmonic oscillator, with Grimme's free-rotor entropy for soft modes, at 1 mol/L. Each state is the lowest arrangement that was found for it, with no symmetry number or entropy of conformers, so values are for one bond. Changes of conformer and of hydrogen bonds, the moves of protons away from an intermediate's centre or within the reactants' and products' complexes, and a metal's uptake of water are all taken to be fast.", "barriers_and_rates": "The barrier is the largest rise in free energy along the path, from the separate reactants, their complex, or any intermediate that is reached before that rise's top. B3LYP-D4, with estimated thermal terms, judges which minima off the path are so reached. But where such a minimum seemed deep enough to raise the barrier, and its way in lay within about 30 kJ/mol of that top, ωB97M-V at 25 °C settles it for all methods. Every method's barrier is along the path that is lowest by ωB97M-V, which needn't be its own lowest. Rates are Eyring's, with no tunnelling or recrossing. The continuum is that of pure water at 25 °C at every temperature, which is a rough stand-in for a hot or concentrated bath, and its own entropy is counted in the energy. Bringing molecules together costs a gas's entropy here, so a barrier from the separate reactants probably grows too fast with temperature, by roughly 15 kJ/mol in 100 K, and these rates give no reliable activation energy."}, "known_errors": "These calculations missed their check against measurements, in every method. On 31 measured rates of molecules in water, ωB97M-V's barriers are 13 kJ/mol (17%) off on average, which is over a hundredfold in rate. It orders 49 of 53 clearly different pairs of molecules' rates rightly, but its differences are about as far off as the measured ones are large. Against 19 etch rates of Si, Ge and their compounds, each taken as one site's barrier, it's 27 kJ/mol (30%) off, and orders only 16 of 21 clear pairs rightly, so it doesn't predict selectivities. Its 22 activation energies are 30 kJ/mol (51%) too low on average. No molecule tested an oxidation, fluoride's attack on Si, or any bond of Si or Ge but Si–O, and nothing tested HfO₂, ZrO₂, a low-k film or any III–V compound but AlN. For Si–Si and Si–H bonds, ωB97M-V's barriers are 4 kJ/mol (5%) off on average against five etch rates of silicon, in baths with no oxidant. In our oxidations by peroxides, ωB97M-V is on average 14 kJ/mol (about 12% of the barrier) above CCSD(T) at 100 highest saddles whose O–O is over 1.7 Å, by up to 49, but on average level with it at 292 shorter ones. So a barrier with a long O–O is probably too high, and its choice between two mechanisms with unlike O–O lengths is unreliable. The products' complex is the lowest oxidised form that was found, which may lie further steps beyond the last saddle. In our own tests, three new searches in place of the one, with an earlier and less thorough way of following them up, moved 102 barriers by 4 kJ/mol (6%) on average, 13 of them by over 10, and by at most 26. Converging and vibrating the structures again in a triple-zeta basis on every atom moved 21 smaller cases' barriers by 1.2 kJ/mol (1.4%) on average, and by at most 4. The forces leave out the grid's response. Adding it, on a finer grid, moved 34 structures' free energies by 0.3 kJ/mol on average (0.4% of a typical barrier), and by at most 3.", "separate_reactants": {"about": "The zero of every level is the cluster alone at 1 mol/L, and the etchant together with its waters at 1 mol/L, each in the continuum. The etchant's waters are arranged as in a further search, for forms with fewer hydrogen bonds, whose softer vibrations lower the free energy. ", "cluster": {"centre": "Si2", "centre's_charge": 1.64, "centre's_neighbours": [{"atoms": "Si2–Si5", "group": "SiH₃, which leaves", "length_ang": 2.332, "bond_order": 0.93, "charge": 0.35}, {"atoms": "Si2–O1", "group": "OH", "length_ang": 1.621, "bond_order": 0.82, "charge": -0.9, "hydrogen_bonds_accepted": 0, "angle_from_the_leaving_atom": 111}, {"atoms": "Si2–F3", "group": "F", "length_ang": 1.616, "bond_order": 0.62, "charge": -0.59, "hydrogen_bonds_accepted": 0, "angle_from_the_leaving_atom": 112}, {"atoms": "Si2–F4", "group": "F", "length_ang": 1.616, "bond_order": 0.62, "charge": -0.59, "hydrogen_bonds_accepted": 0, "angle_from_the_leaving_atom": 112}], "highest_filled_eV": -11.064, "lowest_empty_eV": 0.786}, "etchant_with_its_waters": {"molecules": "HO₂⁻ + 3 H₂O", "highest_filled_eV": -8.871, "imaginary_modes_counted_as_real_per_cm": ["54i"]}}, "mechanism": "oxidation in several steps", "lowest_path_found": [{"point": "the reactants' complex", "molecules": "Si₂H₃OF₂⁻ + H₂O₂ + 3 H₂O", "free_energy_at_25_C_kJ_per_mol": {"ωB97M-V": -14.7, "PBE0-D3(BJ)": -18.4, "r²SCAN-D4": -20.4, "LC-ωPBE-D3(BJ)": -10.9, "CCSD(T)": -15.2, "ωB97M-V in C-PCM": -22.8}, "energy_without_thermal_terms_by_ωB97M-V_kJ_per_mol": -90.1, "centre": "Si2", "centre's_charge": 1.61, "centre's_neighbours": [{"atoms": "Si2–Si5", "group": "SiH₃, which leaves", "length_ang": 2.338, "bond_order": 0.9, "charge": 0.28}, {"atoms": "Si2–O1", "group": "O", "length_ang": 1.574, "bond_order": 1.0, "charge": -1.04, "hydrogen_bonds_accepted": 3, "angle_from_the_leaving_atom": 116}, {"atoms": "Si2–F3", "group": "F", "length_ang": 1.634, "bond_order": 0.59, "charge": -0.6, "hydrogen_bonds_accepted": 0, "angle_from_the_leaving_atom": 108}, {"atoms": "Si2–F4", "group": "F", "length_ang": 1.634, "bond_order": 0.59, "charge": -0.6, "hydrogen_bonds_accepted": 0, "angle_from_the_leaving_atom": 108}]}, {"point": "saddle 1", "what": "Between the two ends of its descents, Si2–O6 forms, H11 moves from O8 to O1 and H16 moves from O6 to O8.", "unstable_mode_per_cm": "590i", "that_mode_mostly_changes": ["O8–H16", "O6–H16"], "free_energy_at_25_C_kJ_per_mol": {"ωB97M-V": 20.2, "PBE0-D3(BJ)": 15.5, "r²SCAN-D4": 6.7, "LC-ωPBE-D3(BJ)": 23.0, "CCSD(T)": 26.7, "ωB97M-V in C-PCM": 11.5}, "energy_without_thermal_terms_by_ωB97M-V_kJ_per_mol": -44.9, "centre": "Si2", "centre's_charge": 1.62, "centre's_neighbours": [{"atoms": "Si2–Si5", "group": "SiH₃, which leaves", "length_ang": 2.331, "bond_order": 0.92, "charge": 0.32}, {"atoms": "Si2–O1", "group": "OH", "length_ang": 1.608, "bond_order": 0.85, "charge": -0.96, "hydrogen_bonds_accepted": 0, "angle_from_the_leaving_atom": 119}, {"atoms": "Si2–F3", "group": "F", "length_ang": 1.632, "bond_order": 0.59, "charge": -0.58, "hydrogen_bonds_accepted": 1, "angle_from_the_leaving_atom": 111}, {"atoms": "Si2–F4", "group": "F", "length_ang": 1.624, "bond_order": 0.61, "charge": -0.59, "hydrogen_bonds_accepted": 0, "angle_from_the_leaving_atom": 110}, {"atoms": "Si2–O6", "group": "OH(O)", "length_ang": 2.942, "bond_order": 0.05, "charge": -0.47, "hydrogen_bonds_accepted": 1, "angle_from_the_leaving_atom": 67}], "other_changing_bonds": [{"atoms": "O1–H11", "length_ang": 1.044, "bond_order": 0.61}, {"atoms": "O6–H16", "length_ang": 1.173, "bond_order": 0.46}, {"atoms": "O8–H11", "length_ang": 1.485, "bond_order": 0.22}, {"atoms": "O8–H16", "length_ang": 1.251, "bond_order": 0.4}]}, {"point": "intermediate 1", "what": "an adduct", "molecules": "Si₂H₅O₃F₂⁻ + 3 H₂O", "free_energy_at_25_C_kJ_per_mol": {"ωB97M-V": -26.5, "PBE0-D3(BJ)": -22.4, "r²SCAN-D4": -31.2, "LC-ωPBE-D3(BJ)": -17.1, "CCSD(T)": -21.6, "ωB97M-V in C-PCM": -34.0}, "energy_without_thermal_terms_by_ωB97M-V_kJ_per_mol": -110.2, "centre": "Si2", "centre's_charge": 1.61, "centre's_neighbours": [{"atoms": "Si2–Si5", "group": "SiH₃, which leaves", "length_ang": 2.365, "bond_order": 0.84, "charge": 0.26}, {"atoms": "Si2–O1", "group": "OH", "length_ang": 1.665, "bond_order": 0.73, "charge": -0.94, "hydrogen_bonds_accepted": 0, "angle_from_the_leaving_atom": 125}, {"atoms": "Si2–F3", "group": "F", "length_ang": 1.656, "bond_order": 0.57, "charge": -0.61, "hydrogen_bonds_accepted": 0, "angle_from_the_leaving_atom": 122}, {"atoms": "Si2–F4", "group": "F", "length_ang": 1.727, "bond_order": 0.47, "charge": -0.66, "hydrogen_bonds_accepted": 0, "angle_from_the_leaving_atom": 86}, {"atoms": "Si2–O6", "group": "O(O)", "length_ang": 1.802, "bond_order": 0.52, "charge": -0.56, "hydrogen_bonds_accepted": 1, "angle_from_the_leaving_atom": 86}]}, {"point": "saddle 2", "what": "Between the two ends of its descents, Si5–O7 forms, Si2–Si5 breaks, O6–O7 breaks and H15 moves from O9 to O6.", "unstable_mode_per_cm": "404i", "that_mode_mostly_changes": ["O6–O7", "Si5–O7"], "free_energy_at_25_C_kJ_per_mol": {"ωB97M-V": 4.3, "PBE0-D3(BJ)": -4.2, "r²SCAN-D4": -35.2, "LC-ωPBE-D3(BJ)": 27.9, "CCSD(T)": -0.5, "ωB97M-V in C-PCM": -3.9}, "energy_without_thermal_terms_by_ωB97M-V_kJ_per_mol": -72.7, "centre": "Si2", "centre's_charge": 1.71, "centre's_neighbours": [{"atoms": "Si2–Si5", "group": "SiH₃, which leaves", "length_ang": 2.465, "bond_order": 0.64, "charge": 0.25}, {"atoms": "Si2–O1", "group": "OH", "length_ang": 1.648, "bond_order": 0.74, "charge": -0.95, "hydrogen_bonds_accepted": 0, "angle_from_the_leaving_atom": 103}, {"atoms": "Si2–F3", "group": "F", "length_ang": 1.684, "bond_order": 0.52, "charge": -0.62, "hydrogen_bonds_accepted": 0, "angle_from_the_leaving_atom": 161}, {"atoms": "Si2–F4", "group": "F", "length_ang": 1.663, "bond_order": 0.55, "charge": -0.61, "hydrogen_bonds_accepted": 0, "angle_from_the_leaving_atom": 89}, {"atoms": "Si2–O7", "group": "O(O)", "length_ang": 1.696, "bond_order": 0.68, "charge": -0.59, "hydrogen_bonds_accepted": 0, "angle_from_the_leaving_atom": 72}], "other_changing_bonds": [{"atoms": "Si5–O7", "length_ang": 2.529, "bond_order": 0.17}, {"atoms": "O6–O7", "length_ang": 1.629, "bond_order": 0.79}]}, {"point": "the products' complex", "molecules": "Si₂H₅O₃F₂⁻ + 3 H₂O", "free_energy_at_25_C_kJ_per_mol": {"ωB97M-V": -577.9, "PBE0-D3(BJ)": -547.4, "r²SCAN-D4": -566.5, "LC-ωPBE-D3(BJ)": -561.6, "CCSD(T)": -584.3, "ωB97M-V in C-PCM": -584.9}, "energy_without_thermal_terms_by_ωB97M-V_kJ_per_mol": -669.7, "centre": "Si2", "centre's_charge": 1.95, "centre's_neighbours": [{"atoms": "Si2–Si5", "group": "SiH₃(O), which leaves", "length_ang": 3.049, "bond_order": 0, "charge": 1.04}, {"atoms": "Si2–O1", "group": "OH", "length_ang": 1.683, "bond_order": 0.68, "charge": -0.88, "hydrogen_bonds_accepted": 1}, {"atoms": "Si2–F3", "group": "F", "length_ang": 1.708, "bond_order": 0.48, "charge": -0.63, "hydrogen_bonds_accepted": 1}, {"atoms": "Si2–F4", "group": "F", "length_ang": 1.743, "bond_order": 0.47, "charge": -0.65, "hydrogen_bonds_accepted": 0}, {"atoms": "Si2–O6", "group": "O(Si)", "length_ang": 1.665, "bond_order": 0.67, "charge": -1.03, "hydrogen_bonds_accepted": 0}, {"atoms": "Si2–O8", "group": "OH", "length_ang": 1.679, "bond_order": 0.69, "charge": -0.89, "hydrogen_bonds_accepted": 1}]}], "barrier": {"at_25_C_kJ_per_mol": {"ωB97M-V": 34.9, "PBE0-D3(BJ)": 33.9, "r²SCAN-D4": 27.1, "LC-ωPBE-D3(BJ)": 45.0, "CCSD(T)": 41.8, "ωB97M-V in C-PCM": 34.3}, "range_over_the_methods_kJ_per_mol": 17.9, "that_range_as_percent_of_ωB97M-V's_barrier": 51, "by_ωB97M-V_it_runs": "from the reactants' complex to saddle 1", "its_parts_by_ωB97M-V_kJ_per_mol": {"energy_in_a_vacuum": 34.2, "the_continuum": 11.0, "zero_point_energy": -14.5, "thermal_enthalpy": -2.7, "minus_T_times_entropy": 6.9}, "the_same_rise_by_the_structures'_B3LYP-D4_kJ_per_mol": 38.8}, "rates": [{"celsius": 25, "barrier_by_ωB97M-V_kJ_per_mol": 34.9, "log10_of_the_rate_per_second_with_1_mol_per_L_of_etchant": {"ωB97M-V": 6.7, "PBE0-D3(BJ)": 6.9, "r²SCAN-D4": 8.0, "LC-ωPBE-D3(BJ)": 4.9, "CCSD(T)": 5.5, "ωB97M-V in C-PCM": 6.8}, "log10_of_the_dilute_rate_constant_from_the_separate_reactants_by_ωB97M-V_L_per_mol_s": 9.3}, {"celsius": 80, "barrier_by_ωB97M-V_kJ_per_mol": 35.8, "log10_of_the_rate_per_second_with_1_mol_per_L_of_etchant": {"ωB97M-V": 7.6, "PBE0-D3(BJ)": 7.7, "r²SCAN-D4": 8.7, "LC-ωPBE-D3(BJ)": 6.2, "CCSD(T)": 6.5, "ωB97M-V in C-PCM": 7.7}}], "ways_into_side_wells": [{"from": "the reactants' complex", "to": "an adduct", "point": "saddle 3", "what": "Between the two ends of its descents, Si2–O8 forms, H16 moves from O8 to O10, H19 moves from O6 to O1 and H21 moves from O10 to O6.", "unstable_mode_per_cm": "527i", "that_mode_mostly_changes": ["O10–H16", "O8–H16"], "free_energy_at_25_C_kJ_per_mol": {"ωB97M-V": 34.7, "PBE0-D3(BJ)": 29.8, "r²SCAN-D4": 19.4, "LC-ωPBE-D3(BJ)": 37.2, "CCSD(T)": 45.3, "ωB97M-V in C-PCM": 27.4}, "energy_without_thermal_terms_by_ωB97M-V_kJ_per_mol": -38.3, "centre": "Si2", "centre's_charge": 1.61, "centre's_neighbours": [{"atoms": "Si2–Si5", "group": "SiH₃, which leaves", "length_ang": 2.328, "bond_order": 0.92, "charge": 0.32}, {"atoms": "Si2–O1", "group": "OH", "length_ang": 1.622, "bond_order": 0.81, "charge": -0.93, "hydrogen_bonds_accepted": 0, "angle_from_the_leaving_atom": 122}, {"atoms": "Si2–F3", "group": "F", "length_ang": 1.626, "bond_order": 0.6, "charge": -0.59, "hydrogen_bonds_accepted": 0, "angle_from_the_leaving_atom": 116}, {"atoms": "Si2–F4", "group": "F", "length_ang": 1.65, "bond_order": 0.56, "charge": -0.62, "hydrogen_bonds_accepted": 0, "angle_from_the_leaving_atom": 103}, {"atoms": "Si2–O8", "group": "OH₂", "length_ang": 2.447, "bond_order": 0.16, "charge": -0.79, "hydrogen_bonds_accepted": 1, "angle_from_the_leaving_atom": 77}], "other_changing_bonds": [{"atoms": "O6–H21", "length_ang": 1.053, "bond_order": 0.61}, {"atoms": "O8–H16", "length_ang": 1.146, "bond_order": 0.5}, {"atoms": "O10–H16", "length_ang": 1.289, "bond_order": 0.37}, {"atoms": "O10–H21", "length_ang": 1.466, "bond_order": 0.24}]}], "net_reaction": {"about": "That bond's reaction with the neutral reagent, between separate molecules in the continuum with no explicit water, each at 1 mol/L but for water, which is pure. The path's own products may differ from these, as by taking up water. Against eight measured equilibria, ωB97M-V's net reactions are 28 kJ/mol (109%) too favourable for the four in which HF replaces a borate's OH, and 6 (47%) off on average for the rest.", "smiles": "OO + O[Si](F)(F)[SiH3] >> O + O[Si](F)(F)O[SiH3]", "free_energy_at_25_C_kJ_per_mol": {"ωB97M-V": -538.1, "PBE0-D3(BJ)": -514.2, "r²SCAN-D4": -530.3, "LC-ωPBE-D3(BJ)": -526.9, "CCSD(T)": -551.2, "ωB97M-V in C-PCM": -540.7}, "energy_without_thermal_terms_by_ωB97M-V_kJ_per_mol": -557.4}, "other_saddles_or_held_points": {"about": "These are the structures' own B3LYP-D4 energies, with no thermal terms, above the reactants' complex. None is on the paths above.", "list": [{"between": ["intermediate 1", "an intermediate with the bond whole"], "is_a_saddle": true, "energy_kJ_per_mol": 50.6, "changing_bonds_ang": ["Si–O 2.84", "Si–O 2.24"]}, {"between": ["the reactants' complex", "an intermediate with the bond whole"], "is_a_saddle": true, "energy_kJ_per_mol": 51.1, "changing_bonds_ang": ["Si–O 2.43"]}, {"between": ["the reactants' complex", "an adduct"], "is_a_saddle": true, "energy_kJ_per_mol": 52.8, "changing_bonds_ang": ["Si–O 2.38"]}, {"between": ["an intermediate with the bond whole", "an adduct"], "is_a_saddle": true, "energy_kJ_per_mol": 53.3, "changing_bonds_ang": ["Si–O 2.37", "Si–O 2.60"]}, {"between": ["the products' complex", "an intermediate with the bond whole"], "is_a_saddle": true, "energy_kJ_per_mol": 65.8, "changing_bonds_ang": ["Si–Si 2.49", "Si–O 2.50", "O–O 1.60"]}]}, "starts_in_the_search": 9153, "series": ["Si–SiH₃, with OH or F on the centre, in which what changes is the number of F groups on the centre", "Si(OH)F₂–SiH₃ with each etchant"], "structures_ang": {"the separate cluster": ["O -1.196 1.135 -1.026", "Si -0.057 -0.004 -0.840", "F -0.534 -1.369 -1.561", "F 1.257 0.402 -1.687", "Si 0.439 -0.342 1.413", "H -1.529 1.411 -1.896", "H 0.982 0.920 1.968", "H -0.807 -0.726 2.118", "H 1.445 -1.427 1.511"], "the reactants' complex": ["O -0.674 0.268 0.171", "Si -1.870 -0.233 1.063", "F -1.984 0.617 2.454", "F -3.314 0.105 0.376", "Si -1.856 -2.506 1.612", "O 0.913 2.327 0.625", "O 1.397 2.675 -0.691", "O 3.117 0.669 -1.125", "O 1.323 -1.301 -0.603", "O -0.832 1.630 -2.191", "H 0.282 1.561 0.453", "H -3.040 -2.874 2.431", "H -1.863 -3.319 0.367", "H -0.625 -2.825 2.381", "H 2.097 1.980 -0.858", "H 3.818 0.609 -0.457", "H 2.515 -0.101 -0.941", "H 0.539 -0.747 -0.323", "H 1.036 -1.754 -1.410", "H -0.060 2.170 -1.934", "H -0.922 1.049 -1.397"], "saddle 1": ["O -2.256 0.820 -0.773", "Si -2.347 -0.185 0.478", "F -2.182 0.633 1.880", "F -3.910 -0.621 0.554", "Si -1.006 -2.093 0.477", "O 0.517 0.430 0.752", "O 0.607 1.323 1.888", "O 0.046 1.751 -1.216", "O 2.245 0.578 -2.400", "O 2.884 -0.674 0.100", "H -1.341 1.259 -1.020", "H -1.861 -3.285 0.221", "H -0.346 -2.270 1.792", "H -0.004 -2.002 -0.609", "H 2.022 -0.303 0.431", "H 0.350 1.134 -0.171", "H 1.447 1.051 -2.055", "H 2.566 0.085 -1.616", "H -0.305 1.303 2.235", "H 0.118 2.701 -1.041", "H 2.755 -1.634 0.092"], "intermediate 1": ["O 1.557 0.638 1.409", "Si 0.359 1.736 1.050", "F 0.957 3.137 0.401", "F 0.488 2.431 2.626", "Si -1.940 1.458 1.536", "O -0.033 1.098 -0.589", "O 1.057 1.099 -1.570", "O -1.476 -1.010 -1.508", "O 0.170 -3.057 -0.827", "O 2.126 -1.208 -0.597", "H 1.760 -0.044 0.734", "H -2.558 2.795 1.780", "H -2.098 0.686 2.802", "H -2.785 0.780 0.515", "H 1.506 0.238 -1.374", "H -1.001 -0.227 -1.128", "H -2.347 -1.003 -1.083", "H 0.249 -3.654 -1.586", "H -0.503 -2.379 -1.096", "H 1.499 -1.973 -0.699", "H 3.013 -1.542 -0.797"], "saddle 2": ["O -1.819 -0.586 -0.088", "Si -1.455 1.010 -0.280", "F -2.335 1.526 1.060", "F -2.550 1.743 -1.295", "Si 0.174 0.996 -2.131", "O 0.138 2.091 1.868", "O 0.000 1.653 0.305", "O -0.114 -2.415 -1.126", "O 1.061 -0.368 2.621", "O 2.019 -1.625 0.380", "H -1.237 -1.257 -0.527", "H 1.486 0.330 -1.897", "H 0.474 2.370 -2.629", "H -0.443 0.278 -3.293", "H 0.701 0.528 2.399", "H -0.364 -3.315 -0.868", "H 0.680 -2.196 -0.574", "H -0.809 2.179 2.091", "H 0.302 -0.863 2.967", "H 1.670 -1.152 1.178", "H 2.420 -0.930 -0.164"], "the products' complex": ["O 1.408 0.138 0.332", "Si -0.120 0.788 0.064", "F -0.286 -0.235 -1.294", "F 0.059 1.791 1.477", "Si -0.261 3.753 -0.634", "O -0.275 2.131 -0.909", "O 2.169 -2.508 0.297", "O -1.498 0.090 0.723", "O 0.013 -2.983 -1.403", "O -1.972 -2.673 0.617", "H 1.855 0.533 1.096", "H -0.446 4.414 -1.949", "H -1.367 4.167 0.264", "H 1.030 4.202 -0.057", "H 1.902 -1.557 0.337", "H -1.728 0.446 1.594", "H -0.135 -2.025 -1.532", "H 2.016 -2.847 1.192", "H 0.808 -2.991 -0.821", "H -1.845 -1.701 0.678", "H -1.326 -2.936 -0.073"], "saddle 3": ["O 1.001 -1.391 -0.674", "Si 1.434 -0.947 0.825", "F 0.593 -1.702 1.995", "F 2.810 -1.845 0.972", "Si 2.145 1.217 1.305", "O -0.615 -0.130 -2.386", "O -1.909 -0.754 -2.544", "O -0.650 0.336 0.820", "O -2.323 -1.570 -0.012", "O -1.095 1.900 -0.985", "H -1.709 -0.887 0.386", "H 3.617 1.273 1.524", "H 1.477 1.717 2.534", "H 1.812 2.112 0.169", "H -2.090 -1.126 -1.634", "H -0.847 1.134 0.022", "H -0.890 0.700 1.684", "H -1.899 -2.423 0.167", "H 0.329 -0.912 -1.233", "H -0.363 2.529 -1.057", "H -0.827 0.770 -1.880"]}, "run_times": ["search by a learned potential (OrbMol-v2) plus a model of solvation, 3 runs (12 to 21 atoms): 128 to 1,460 s each on 16 vCPUs (AMD EPYC).", "convergence of saddles, with the descents to their ends, by B3LYP-D4 in C-PCM water, in PySCF, 8 runs (21 atoms): 310 to 629 s each on 8 vCPUs (AMD EPYC, Intel Xeon).", "relaxation of the lowest candidates by B3LYP-D4 in C-PCM water, in PySCF, 3 runs (21 atoms): 325 to 351 s each on 8 vCPUs (AMD EPYC, Intel Xeon).", "vibrations by B3LYP-D4 in C-PCM water, in PySCF, 6 runs (21 atoms): 430 to 614 s each on 16 vCPUs (AMD EPYC).", "def2-TZVPD single points in PySCF, in four functionals in SMD water, and in ωB97M-V also in C-PCM and a vacuum, 16 runs (3 to 21 atoms): 18 to 737 s each on 4 vCPUs (AMD EPYC, Intel Xeon).", "search by a learned potential (OrbMol-v2) plus a model of solvation, 4 runs (3 to 10 atoms): 10 to 237 s each on 4 vCPUs (AMD EPYC, Intel Xeon).", "relaxation of the lowest candidates by B3LYP-D4 in C-PCM water, in PySCF, 6 runs (3 to 12 atoms): 17 to 294 s each on 4 vCPUs (AMD EPYC).", "vibrations by B3LYP-D4 in C-PCM water, in PySCF, 6 runs (3 to 12 atoms): 7 to 170 s each on 4 vCPUs (AMD EPYC, Intel Xeon).", "search by a learned potential (OrbMol-v2) plus a model of solvation, with no result as it stopped with an error: 42 s on 16 vCPUs (Intel Xeon)."]}